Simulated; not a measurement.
{"formula": "Ti2PdPt", "space_group": "Cmmm", "property": "optical response and colour of a metal", "method": {"name": "r²SCAN", "program": "dft", "known_error": "In our tests on 21 metals, its reflectance near 633 nm missed the measured one by 4 percentage points in the median, but by 19 to 28 in copper, TiN and AuAl₂, and in an earlier test by 38 in VN."}, "notes": ["The spectrum is that of independent particles, without local fields or spin–orbit coupling. The free electrons' damping isn't calculated, but taken as 0.1 eV. The transitions between bands are smeared by 0.1 eV, and their lifetimes, which would smooth peaks and dips, are left out.", "A reflectance is a flat surface's at normal incidence, and the colour is that of its mirror reflection in daylight. They and ε are means over polarisations. The film is free-standing and has that mean ε, and the sunlight is AM1.5G. The sphere is far smaller than the wavelength, and a value for a range is a mean over photon energy. The dip is the lowest clear local minimum from 390 to 750 nm, and its place is only rough.", "These are the figures of the magnetic order that is given, and can change much with that order. The plasma energy and colour can be far off if the moments are false.", "The lowest plasmon is taken as the first energy at which ε₁ rises through zero with an ε₂ under 2, or under 5 if that zero is sharp. The strongest peak of energy loss can lie far higher. Over 8 eV ε₁ often grazes zero, so the plasmon can be many eV wide, and another zero could have counted. Its energy hasn't been tested against measurement.", "The remaining notes are on the crystal's structure and ground state.", "r²SCAN can give a metal moments that are too large, or that the real one lacks, and can choose the wrong order."], "values": {"unscreened_plasma_energy_of_free_electrons_eV": 5.08, "least_unscreened_plasma_energy_over_polarisations_eV": 4.9, "polarisation_of_plasmon_and_onset": "none, as they are those of the mean ε", "lowest_plasmon_eV": 11.8, "interband_onset_eV": null, "reflectance_percent": {"450 nm": 48, "550 nm": 53, "633 nm": 58, "650 nm": 59}, "permittivity_at_633_nm": {"ε1": -5.4, "ε2": 19}, "dip_in_reflectance": {"wavelength_nm": 400, "reflectance_percent": 45}, "interband_ε2": {"0.5 eV": 52, "0.75 eV": 38, "1 eV": 36, "1.25 eV": 33, "1.5 eV": 29, "2 eV": 18, "3 eV": 13, "5 eV": 12}, "plasmonic_quality_−ε1/ε2_at_633_nm": 0.29, "colour_CIELAB": {"L*": 78, "a*": 2, "b*": 5, "C*": 6}, "sunlight_absorbed_by_an_opaque_piece_percent": 39, "daylight_through_a_10_nm_film_percent": 26, "width_of_hyperbolic_range_eV": 0.0, "absorption_of_a_small_sphere_in_water_um2_per_um3": {"400 to 700 nm": 16, "700 to 1350 nm": 5.0}, "mean_interband_ε2_from_800_to_2500_nm": 36}, "structure": {"cell": {"a": 5.658, "b": 7.695, "c": 2.829}, "sites": [["Ti", "4e", 0.25, 0.25, 0], ["Pd", "2c", 0.5, 0, 0.5], ["Pt", "2d", 0, 0, 0.5]], "relaxed_in": "r²SCAN", "starting_structure": "a calculated one from the Alexandria database"}, "ground_state": {"method": "r²SCAN", "program": "dft", "energy_above_hull_meV_per_atom": 24, "magnetic_order": "antiferromagnetic"}, "notes_on_the_results": {"notes": ["The free electrons' plasma energy is 5.08 eV (4.9 along a, 5.4 along b and 4.9 along c). The mean ε₁ first rises through zero at 2.92 eV, but with an ε₂ of 13 that is too damped to count as a plasmon. The lowest zero that is sharp, or has little loss, is the plasmon at 11.80 eV.", "The mean ε₂ of the transitions between bands is already over 1 at 0.3 eV, the lowest energy that is looked at, so no onset is given. A clear window, in which it stays under 1 just above the plasmon, is looked for only where the plasmon lies under 5 eV.", "At 633 nm, by axis, ε is −7.7 + 21i along a, −2.1 + 12i along b and −6.4 + 23i along c. Depending on the polarisation, it reflects 62% along a, 49% along b and 62% along c, a contrast of 13 points.", "The absorption of a small sphere of it in water has no strong, clear peak between 0.5 and 5 eV, but rises to 50 μm² per μm³ by 5 eV. The sphere's plasmon needs ε₁ near −3.5 and a small ε₂.", "From 2.27 eV to 4.87 eV, ε₁ is negative for one polarisation and positive for another. But to count as hyperbolic it has to be larger in size than ε₂ in both, and no such range is 0.05 eV wide. Within that stretch it comes nearest at 4.48 eV, where ε is −3.7 + 11i along a, 7.2 + 15i along b and −3.8 + 11i along c."]}, "run_times": {"this_property": ["r²SCAN single point with independent-particle optics (8 atoms, 1,728 k-points, 141 bands, k·p interpolation between the k-points, spin-polarised): 2.5 min on 16 vCPUs (AMD EPYC)."]}}